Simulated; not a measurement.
{"case": "La in place of Ti at the interface of TiSi(010) on Si(110)", "method": "The results below are calculated by density functional theory, and not measured. Each follows the name of its functional. The learned potential PET-MAD relaxed 227 starting structures. From its lowest, undistorted sites and displacements of the best, r²SCAN in our DFT code (PAW, 500 eV, Gaussian smearing of 0.1 eV) relaxed 17 to 0.02 eV/Å on a shifted 3×3 k-mesh, and gave the listed sites' values on 6×5. The slab has a dipole correction. Its two ends are held, at the distance that PET-MAD's relaxation or else the clean cell gave, unless r²SCAN's stress across it was over 0.3 GPa and so reset that. HSE06, also in our DFT code, ran on the whole cell at r²SCAN's structures. Its value is its difference from r²SCAN on 4×3, added to r²SCAN's. Taking that on 3×3 instead moves the energies and shifts that are given by up to 0.02 eV. For 3 of HSE06's sites our DFT code warned that a state with a gap or unpaired electrons might lie lower, which wasn't pursued. Band edges are the bulk crystal's in the same functional, placed in the cell by the potential at its atoms. For the lower density, only each region's lowest site, and any undistorted rival of a distorted one, were relaxed again by r²SCAN in a wider cell, with spin where they had it and values on 3×3. The meshes leave a change of under about 0.03 eV between the densities unresolved. A site has spin only where a moment is given. Nothing has spin–orbit coupling.", "check_against_measurements": "This method failed its check against measurements: r²SCAN missed 14 segregation and partition energies at silicides and germanides by 0.46 eV (root mean square), against 0.28 eV for guessing zero, though nearly all of those rest on one study each and about half weren't at equilibrium. Its shifts at the lowest site missed 22 measured changes in the effective barrier, mostly at unknown densities of dopant, by 0.26 eV, against 0.29 eV for guessing no change, and had the right sign for only 11 of the 15 that were 0.1 eV or more. No measurement tested the segregation energy from the semiconductor's interior, which site is lowest, the barriers themselves, or any value in HSE06 or at the lower density.", "numerical_checks": "In 24 cases at contacts, r²SCAN single points in VASP came within 0.08 eV of our DFT code's for one segregation energy each and any shift, and a finer k-mesh moved those by up to 0.04 eV. A longer search found no lower site for that energy but for a form of Se in Si that only a dense sheet can take. A slab thinner by a fifth moved four dopants' energies at one contact by up to 0.07 eV from the semiconductor's interior and 0.13 eV from the metal's.", "limits": "This is one ordered interface at 0 K, with one dopant atom in each cell. It has no steps, dislocations, vacancies, clusters or second phases, which can dominate a real sample, and nothing tests whether so much of the dopant would dissolve.", "interface": "Calculated figures here are r²SCAN's, unless another method is named. TiSi (FeB type, space group Pnma, with a = 6.51, b = 3.63 and c = 4.99 Å before straining) is laid with its (010) face on Si(110), and its [1 0 −1] direction along the semiconductor's [0 0 1]. The semiconductor has r²SCAN's own lattice, and the contact is strained to fit it, by −0.2% along that direction and −2.8% across it, with a shear strain of 3.8%. That leaves it under a mean compression of 5.2 GPa, which a relaxed film lacks. That stress raises a dopant's energy inside the contact by about 0.16 eV for each 5 Å³ that it adds, and does the opposite for one that shrinks the crystal. This orientation was picked because it fits a small cell, and needn't be the one in which a real film grows. The Si ends in a plane of 6 Si. The next plane has 2 Si, and the one over it 4 Ti and 4 Si. At the interface, 2 Si lie off the contact's own sites, and are counted with it. The bonds from the semiconductor to the contact, up to 1.2 times the sum of the covalent radii, are 7 Si–Ti of 2.59 to 3.10 Å and 6 Si–Si of 2.33 to 2.62 Å. The slab has 29 Å of the semiconductor under 16 Å of the contact. The contact's far face is held on the strained crystal's sites, and is bare. The clean slab is calculated without spin, though r²SCAN would give that face moments of up to 0.3 μB an atom. Hydrogen closes every bond of the semiconductor's far face. The learned potential PET-MAD searched over where each crystal ends and how the two lie, with single atoms of Ti and Si added or removed, and r²SCAN relaxed 10 of its lowest structures. The lowest of those was taken. Short anneals with that potential then found no lower arrangement of the same atoms. The search may have missed a lower structure, and kept only abrupt ones, so any mixing or further reaction of the two crystals is left out. The structure wasn't compared with a measured one.", "definitions": "The segregation energy is that of the cell with La on the lowest site found at the interface, less that with it on the lowest found in one side's interior, both in place of Ti. It is negative where the dopant prefers the interface, which reaches from about 3.6 Å under the boundary to 4.4 Å over it. The boundary is the height at which Si, below, meets TiSi. The energies in sites count from that lowest site at the interface. Every cell is neutral and has one dopant, so in an interior too the dopants form a sheet. Its carriers can pass to the other side, 1 to 2 nm away, so that reference isn't a bulk crystal's at a set Fermi level. The shift is the doped cell's barrier for electrons less the clean cell's, from the electrostatic potential at the deep atoms of each side, so that it includes any band bending in the first 1 to 2 nm. The barrier for holes changes by as much the other way. A barrier lies between the Fermi level and a band edge of bulk Si, and is negative where the Fermi level is in that band. La was also tried in place of Si or as an interstitial, with DFT only where the potential put that near the lowest. Sites that replace different atoms are compared at the chemical potentials that the crystals Si and TiSi set.", "warnings": ["Some of these results are doubtful; see the notes after them."], "dopant_density_in_1e14_per_cm2": 1.59, "segregation_energy_eV": {"from the interior of TiSi": {"r2SCAN": -3.11, "HSE06": -2.97}}, "electron_barrier_shift_eV": {"r2SCAN": -0.15, "HSE06": -0.18}, "lowest_site_at_the_interface": {"relaxed_in": "r2SCAN", "place": "the second atomic layer of TiSi", "sort": "in place of Ti", "height_over_the_boundary_A": 0.5, "neighbours": "14 Si at 2.76 to 3.82 Å and 4 Ti at 3.42 to 4.00 Å", "replaces_atom": 119, "moved_off_that_site_A": 1.3}, "barriers_eV": {"r2SCAN": {"clean": {"for electrons": 0.29, "for holes": 0.49}, "doped": {"for electrons": 0.14, "for holes": 0.64}}, "HSE06": {"clean": {"for electrons": 0.42, "for holes": 0.73}, "doped": {"for electrons": 0.24, "for holes": 0.91}}}, "at_a_lower_density_in_r2SCAN": {"dopant_density_in_1e14_per_cm2": 0.8, "segregation_energy_eV": {"from the interior of TiSi": -3.5}, "electron_barrier_shift_eV": -0.01, "neighbours_at_the_interface": "13 Si at 2.79 to 3.90 Å and 4 Ti at 3.70 to 3.91 Å"}, "over_all_sorts_of_site_in_r2SCAN": {"lowest_sort": {"at the interface": "in place of Si", "inside Si": "in place of Si", "inside TiSi": "in place of Ti"}, "segregation_energy_eV": {"from the interior of Si": -2.99, "from the interior of TiSi": -3.16}, "electron_barrier_shift_eV": 0.15}, "sites": [{"relaxed_in": "r2SCAN", "place": "the interior of Si", "sort": "in place of Si", "height_over_the_boundary_A": -15.8, "neighbours": "9 Si at 2.83 to 3.62 Å", "replaces_atom": 45, "moved_off_that_site_A": 0.9, "largest_move_of_another_atom_A": 1.1, "counts_as_the_interface": false, "energy_eV": {"r2SCAN": 2.94}}, {"relaxed_in": "r2SCAN", "place": "the first atomic layer of Si", "sort": "in place of Si", "height_over_the_boundary_A": -1.3, "neighbours": "11 Si at 2.98 to 3.68 Å and 2 Ti at 3.59 to 3.76 Å", "replaces_atom": 86, "moved_off_that_site_A": 1.0, "largest_move_of_another_atom_A": 1.3, "counts_as_the_interface": true, "energy_eV": {"r2SCAN": -0.05, "HSE06": -0.02}, "electron_barrier_shift_eV": {"r2SCAN": 0.15, "HSE06": 0.19}}, {"relaxed_in": "r2SCAN", "place": "the interface", "sort": "in place of Ti", "height_over_the_boundary_A": 0.3, "neighbours": "14 Si at 2.75 to 3.81 Å and 3 Ti at 3.63 to 3.92 Å", "replaces_atom": 104, "moved_off_that_site_A": 1.6, "largest_move_of_another_atom_A": 1.7, "counts_as_the_interface": true, "energy_eV": {"r2SCAN": 0.8}, "electron_barrier_shift_eV": {"r2SCAN": -0.07}}, {"relaxed_in": "r2SCAN", "place": "the second atomic layer of TiSi", "sort": "in place of Ti", "height_over_the_boundary_A": 0.5, "neighbours": "14 Si at 2.76 to 3.82 Å and 4 Ti at 3.42 to 4.00 Å", "replaces_atom": 119, "moved_off_that_site_A": 1.3, "counts_as_the_interface": true, "energy_eV": {"r2SCAN": 0.0, "HSE06": 0.0}, "electron_barrier_shift_eV": {"r2SCAN": -0.15, "HSE06": -0.18}}, {"relaxed_in": "r2SCAN", "place": "the interior of TiSi", "sort": "in place of Ti", "height_over_the_boundary_A": 7.1, "neighbours": "7 Si at 2.69 to 2.84 Å and 10 Ti at 3.10 to 3.75 Å", "replaces_atom": 115, "counts_as_the_interface": false, "energy_eV": {"r2SCAN": 3.11, "HSE06": 2.97}}, {"relaxed_in": "r2SCAN", "place": "the interior of TiSi", "sort": "in place of Ti", "height_over_the_boundary_A": 7.1, "neighbours": "7 Si at 2.68 to 2.85 Å and 10 Ti at 3.14 to 3.81 Å", "replaces_atom": 116, "counts_as_the_interface": false, "energy_eV": {"r2SCAN": 3.17}}], "change_in_an_electrons_potential_energy": {"about": "In r²SCAN, with the dopant on that lowest site: the median over the other atoms in slices of 4 Å, against the deep atoms of Si.", "height_over_the_boundary_A": [-30, -27, -23, -18, -13, -9, -6, -2, 2, 6, 10, 14, 16], "eV": [0.0, 0.0, 0.0, 0.0, 0.0, 0.0, -0.01, 0.0, 0.18, 0.18, 0.16, 0.15, 0.15]}, "structures": {"about": "Cartesian positions in Å, both relaxed in r²SCAN. The doped one has the lowest site at the interface, and began from PET-MAD's relaxed structure. Atoms count from 1.", "cell": [[3.8496, 5.4442, 0.0], [-7.6993, 5.4442, 0.0], [0.0, 0.0, 60.0668]], "boundary_z": 37.27, "held_atoms": [1, 2, 3, 4, 13, 14, 15, 16, 25, 26, 27, 28, 37, 38, 39, 40, 41, 42, 149, 150, 151, 152, 153, 154, 155, 156, 169, 170, 171, 172, 173, 174, 175, 176], "clean": ["Si -3.870 5.435 7.718", "Si -1.946 6.774 7.718", "Si -1.946 8.147 9.627", "Si -3.870 4.062 9.627", "Si -3.870 5.424 11.549", "Si -1.945 6.785 11.549", "Si -1.944 8.146 13.472", "Si -3.869 4.063 13.472", "Si -3.868 5.424 15.397", "Si -1.943 6.785 15.397", "Si -1.943 8.146 17.322", "Si -3.867 4.063 17.322", "Si 3.829 5.435 7.717", "Si -5.795 6.774 7.717", "Si 1.904 2.703 9.626", "Si -3.870 9.506 9.626", "Si 3.830 5.424 11.548", "Si -5.794 6.785 11.548", "Si 1.905 2.702 13.471", "Si -3.869 9.507 13.471", "Si 3.831 5.424 15.395", "Si -5.793 6.785 15.395", "Si 1.907 2.702 17.319", "Si -3.867 9.507 17.320", "Si -0.021 5.435 7.717", "Si 1.904 6.774 7.717", "Si -1.946 2.703 9.626", "Si -0.021 4.062 9.626", "Si -0.020 5.424 11.549", "Si 1.905 6.785 11.548", "Si -1.944 2.702 13.472", "Si -0.019 4.063 13.472", "Si -0.019 5.424 15.397", "Si 1.906 6.785 15.396", "Si -1.943 2.702 17.321", "Si -0.018 4.063 17.322", "H -3.870 4.567 6.501", "H -1.946 7.642 6.501", "H -3.870 10.011 6.500", "H -5.794 7.641 6.500", "H -0.020 4.567 6.501", "H -1.945 2.198 6.501", "Si -3.867 5.424 19.248", "Si -1.942 6.785 19.248", "Si -1.942 8.145 21.174", "Si -3.866 4.063 21.173", "Si -3.866 5.423 23.099", "Si -1.941 6.785 23.100", "Si -1.941 8.144 25.027", "Si -3.866 4.062 25.026", "Si -3.866 5.420 26.955", "Si -1.942 6.783 26.956", "Si -1.943 8.137 28.888", "Si -3.867 4.055 28.883", "Si 3.833 5.424 19.244", "Si -5.791 6.786 19.243", "Si 1.909 2.703 21.166", "Si -3.866 9.508 21.168", "Si 3.835 5.425 23.091", "Si -5.789 6.786 23.088", "Si 1.911 2.705 25.009", "Si -3.863 9.509 25.014", "Si 3.839 5.428 26.936", "Si -5.786 6.789 26.928", "Si 1.916 2.714 28.841", "Si -3.856 9.514 28.859", "Si -0.017 5.424 19.247", "Si 1.908 6.785 19.245", "Si -1.942 2.702 21.169", "Si -0.017 4.063 21.172", "Si -0.016 5.424 23.098", "Si 1.909 6.785 23.093", "Si -1.941 2.702 25.017", "Si -0.016 4.064 25.024", "Si -0.016 5.424 26.952", "Si 1.911 6.784 26.940", "Si -1.939 2.699 28.863", "Si -0.016 4.065 28.880", "Si -3.873 5.412 30.814", "Si -1.949 6.777 30.822", "Si -1.957 8.107 32.773", "Si -3.889 4.034 32.742", "Si -3.887 5.393 34.677", "Si -1.949 6.738 34.726", "Si -2.080 7.944 36.746", "Si -4.039 3.983 36.582", "Si -3.848 10.880 30.779", "Si -5.777 6.797 30.752", "Si 1.938 2.745 32.643", "Si -3.837 9.536 32.710", "Si 0.026 0.054 34.607", "Si -5.761 6.829 34.536", "Si 2.049 2.935 36.284", "Si -3.714 9.740 36.615", "Si -0.017 5.426 30.813", "Si 1.913 6.780 30.781", "Si -1.945 2.708 32.690", "Si -0.016 4.061 32.741", "Si -0.009 5.392 34.701", "Si 1.890 6.778 34.590", "Si -2.051 2.660 36.531", "Si -0.061 4.017 36.655", "Ti 1.283 3.524 38.951", "Ti -7.450 5.613 38.976", "Si -0.340 5.495 38.693", "Si -1.035 2.499 38.875", "Ti -1.170 4.171 40.784", "Ti 1.240 3.502 42.593", "Ti -7.474 5.580 42.590", "Ti 1.639 6.272 40.656", "Si 0.246 1.966 40.794", "Si -0.033 5.640 42.552", "Si -1.223 2.342 42.585", "Si -4.755 9.577 40.792", "Ti -1.151 4.175 44.399", "Ti 1.645 6.260 44.406", "Si 0.252 1.948 44.417", "Si -4.762 9.583 44.425", "Ti -2.688 6.306 38.860", "Ti -3.601 2.720 38.799", "Si -3.770 8.521 38.936", "Si -5.036 4.799 38.818", "Ti -5.006 6.885 40.763", "Ti -2.602 6.204 42.540", "Ti -3.651 2.860 42.541", "Ti -2.185 8.980 40.799", "Si -3.597 4.656 40.682", "Si -3.902 8.329 42.608", "Si -5.032 5.088 42.573", "Si -0.919 6.832 40.683", "Ti -5.015 6.884 44.422", "Ti -2.191 8.996 44.403", "Si -3.590 4.670 44.398", "Si -0.912 6.859 44.396", "Si -5.215 6.891 38.025", "Si 1.828 6.035 37.887", "Ti 1.243 3.489 46.245", "Ti -7.487 5.585 46.249", "Si -0.045 5.621 46.237", "Si -1.210 2.359 46.239", "Ti -1.163 4.175 48.072", "Ti 1.244 3.483 49.911", "Ti -7.496 5.581 49.913", "Ti 1.651 6.263 48.072", "Si 0.250 1.952 48.071", "Si -0.045 5.618 49.897", "Si -1.207 2.355 49.897", "Si -4.760 9.579 48.072", "Ti -1.162 4.168 51.736", "Ti 1.244 3.487 53.567", "Ti -7.494 5.583 53.567", "Ti 1.649 6.264 51.736", "Si 0.251 1.951 51.736", "Si -0.045 5.616 53.567", "Si -1.208 2.355 53.567", "Si -4.762 9.579 51.736", "Ti -2.606 6.205 46.234", "Ti -3.646 2.857 46.238", "Si -3.887 8.338 46.244", "Si -5.050 5.076 46.240", "Ti -5.014 6.892 48.073", "Ti -2.607 6.204 49.912", "Ti -3.648 2.858 49.912", "Ti -2.193 8.986 48.073", "Si -3.598 4.673 48.069", "Si -3.894 8.339 49.897", "Si -5.054 5.077 49.898", "Si -0.912 6.856 48.069", "Ti -5.011 6.890 51.736", "Ti -2.606 6.209 53.567", "Ti -3.645 2.861 53.567", "Ti -2.201 8.986 51.736", "Si -3.599 4.673 51.736", "Si -3.894 8.338 53.567", "Si -5.058 5.077 53.567", "Si -0.912 6.857 51.736"], "doped": ["Si -3.870 5.435 7.618", "Si -1.946 6.774 7.618", "Si -1.946 8.147 9.526", "Si -3.870 4.062 9.526", "Si -3.899 5.426 11.446", "Si -1.974 6.785 11.446", "Si -1.995 8.148 13.367", "Si -3.920 4.065 13.368", "Si -3.943 5.427 15.290", "Si -2.018 6.788 15.290", "Si -2.040 8.150 17.213", "Si -3.965 4.067 17.214", "Si 3.829 5.435 7.617", "Si -5.795 6.774 7.617", "Si 1.904 2.703 9.525", "Si -3.870 9.506 9.526", "Si 3.801 5.426 11.445", "Si -5.823 6.786 11.445", "Si 1.854 2.704 13.366", "Si -3.920 9.509 13.367", "Si 3.757 5.427 15.289", "Si -5.867 6.788 15.289", "Si 1.809 2.706 17.211", "Si -3.965 9.511 17.212", "Si -0.021 5.435 7.617", "Si 1.904 6.774 7.617", "Si -1.946 2.703 9.526", "Si -0.021 4.062 9.526", "Si -0.049 5.426 11.446", "Si 1.876 6.785 11.446", "Si -1.996 2.704 13.367", "Si -0.070 4.065 13.368", "Si -0.093 5.427 15.290", "Si 1.832 6.788 15.289", "Si -2.041 2.706 17.211", "Si -0.115 4.067 17.213", "H -3.870 4.567 6.401", "H -1.946 7.642 6.401", "H -3.870 10.011 6.400", "H -5.794 7.641 6.400", "H -0.020 4.567 6.401", "H -1.945 2.198 6.401", "Si -3.988 5.429 19.137", "Si -2.063 6.790 19.136", "Si -2.085 8.151 21.059", "Si -4.010 4.068 21.061", "Si -4.033 5.430 22.985", "Si -2.108 6.791 22.983", "Si -2.132 8.152 24.906", "Si -4.056 4.069 24.910", "Si -4.080 5.428 26.838", "Si -2.154 6.789 26.829", "Si -2.178 8.146 28.754", "Si -4.104 4.064 28.766", "Si 3.712 5.429 19.134", "Si -5.912 6.790 19.133", "Si 1.765 2.709 21.054", "Si -4.009 9.513 21.057", "Si 3.668 5.432 22.978", "Si -5.956 6.792 22.976", "Si 1.721 2.712 24.895", "Si -4.053 9.516 24.901", "Si 3.626 5.436 26.822", "Si -5.999 6.796 26.815", "Si 1.678 2.725 28.726", "Si -4.092 9.521 28.746", "Si -0.138 5.429 19.136", "Si 1.787 6.790 19.134", "Si -2.085 2.708 21.056", "Si -0.160 4.069 21.060", "Si -0.183 5.430 22.984", "Si 1.742 6.791 22.978", "Si -2.130 2.709 24.899", "Si -0.206 4.070 24.909", "Si -0.229 5.431 26.835", "Si 1.697 6.792 26.818", "Si -2.176 2.707 28.738", "Si -0.254 4.072 28.763", "Si -4.141 5.431 30.693", "Si -2.205 6.777 30.677", "Si -2.240 8.122 32.607", "Si -4.168 4.044 32.613", "Si -4.160 5.326 34.601", "Si -2.262 6.734 34.529", "Si -2.562 8.288 36.298", "Si -4.335 3.758 36.442", "Si -4.104 10.886 30.667", "Si -6.042 6.815 30.640", "Si 1.662 2.744 32.549", "Si -4.121 9.549 32.606", "Si -0.312 0.124 34.462", "Si -6.010 6.803 34.436", "Si 1.830 2.900 36.182", "Si -4.147 9.982 36.553", "Si -0.273 5.424 30.703", "Si 1.654 6.782 30.649", "Si -2.238 2.730 32.536", "Si -0.301 4.066 32.644", "Si -0.302 5.375 34.628", "Si 1.555 6.801 34.409", "Si -2.242 2.543 36.427", "Si -0.255 3.899 36.548", "Ti 1.307 3.573 38.780", "Ti -7.485 5.584 38.972", "Si -0.096 5.624 39.019", "Si -1.035 2.566 38.895", "Ti -1.119 4.172 40.862", "Ti 1.282 3.501 42.583", "Ti -7.440 5.555 42.556", "Ti 1.720 6.305 40.730", "Si 0.304 1.983 40.760", "Si 0.023 5.656 42.599", "Si -1.159 2.339 42.609", "Si -4.737 9.533 40.724", "Ti -1.124 4.169 44.413", "Ti 1.690 6.259 44.438", "Si 0.299 1.938 44.418", "Si -4.727 9.573 44.408", "La -2.526 5.754 37.712", "Ti -3.568 2.738 38.931", "Si -3.710 8.403 38.808", "Si -5.105 4.748 38.807", "Ti -4.955 6.860 40.686", "Ti -2.571 6.178 42.585", "Ti -3.586 2.871 42.561", "Ti -2.183 8.980 40.784", "Si -3.552 4.703 40.652", "Si -3.873 8.306 42.575", "Si -4.990 5.073 42.553", "Si -0.945 6.843 40.752", "Ti -4.975 6.875 44.405", "Ti -2.165 8.994 44.396", "Si -3.570 4.660 44.409", "Si -0.875 6.865 44.414", "Si -5.377 6.831 37.933", "Si 1.853 6.099 37.870", "Ti 1.273 3.487 46.242", "Ti -7.464 5.574 46.245", "Si -0.018 5.617 46.248", "Si -1.176 2.356 46.246", "Ti -1.148 4.170 48.072", "Ti 1.253 3.482 49.910", "Ti -7.488 5.578 49.911", "Ti 1.673 6.260 48.076", "Si 0.270 1.950 48.073", "Si -0.036 5.616 49.899", "Si -1.197 2.354 49.897", "Si -4.741 9.573 48.069", "Ti -1.162 4.168 51.736", "Ti 1.244 3.487 53.567", "Ti -7.494 5.583 53.567", "Ti 1.649 6.264 51.736", "Si 0.251 1.951 51.736", "Si -0.045 5.616 53.567", "Si -1.208 2.355 53.567", "Si -4.762 9.579 51.736", "Ti -2.582 6.197 46.237", "Ti -3.612 2.857 46.246", "Si -3.862 8.331 46.238", "Si -5.027 5.070 46.241", "Ti -4.995 6.890 48.072", "Ti -2.598 6.203 49.914", "Ti -3.638 2.857 49.916", "Ti -2.177 8.984 48.076", "Si -3.582 4.671 48.074", "Si -3.886 8.337 49.898", "Si -5.045 5.076 49.898", "Si -0.895 6.855 48.072", "Ti -5.011 6.890 51.736", "Ti -2.606 6.209 53.567", "Ti -3.645 2.861 53.567", "Ti -2.201 8.986 51.736", "Si -3.598 4.673 51.736", "Si -3.894 8.338 53.567", "Si -5.058 5.077 53.567", "Si -0.912 6.857 51.736"]}, "notes_on_the_results": {"warnings": ["In r²SCAN the fit leaves TiSi under a mean pressure of 5.2 GPa, which can move a misfitting dopant's energy there by tenths of an eV from a relaxed film's.", "In r²SCAN the segregation energy from TiSi changes by −0.39 eV at the lower density, so the main value isn't a lone dopant's."]}, "run_times": ["r²SCAN relaxation in our DFT code, 26 runs (176 to 177 atoms): 248 to 1,105 s each on 16 vCPUs (AMD EPYC).", "search of the dopant's sites with the learned potential PET-MAD (176 atoms): 745 s on 16 vCPUs (AMD EPYC).", "r²SCAN single point in our DFT code, 18 runs (2 to 176 atoms): 3 to 625 s each on 16 vCPUs (AMD EPYC).", "HSE06 single point in our DFT code, 8 runs (176 atoms): 323 to 492 s each on 32 vCPUs (AMD EPYC).", "HSE06 single point in our DFT code (2 atoms): 7 s on 16 vCPUs (AMD EPYC).", "HSE06 single point in our DFT code (8 atoms): 41 s on 16 vCPUs (AMD EPYC).", "r²SCAN relaxation in our DFT code, 3 runs (352 atoms): 322 to 731 s each on 32 vCPUs (AMD EPYC).", "r²SCAN single point in our DFT code, 3 runs (352 atoms): 238 to 476 s each on 32 vCPUs (AMD EPYC).", "r²SCAN band edges of a bulk crystal in our DFT code, 2 runs (2 atoms): 5 s each on 16 vCPUs (AMD EPYC).", "HSE06 band edges of a bulk crystal in our DFT code (2 atoms): 7 s on 16 vCPUs (AMD EPYC)."]}